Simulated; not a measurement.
{"formula": "Cs4Au6S5", "space_group": "P31m", "property": "large polarons", "method": {"name": "r²SCAN+rVV10, by Fröhlich's model and Feynman's solution of it, from the band masses, the Born charges and the vibrations at Γ, with the response to a field in r²SCAN", "program": "dft", "known_error": "In our tests on six simple semiconductors and halides, the electrons' coupling lay within 20% of the value that follows from measurements in five (listed by Devreese, arXiv:cond-mat/0004497) and was half of it in CuCl (whose measured phonon we took from memory), and holes, edges of d or f bands and compounds of Pb, Bi or Po weren't tested."}, "notes": ["Spin–orbit coupling is left out. Where an edge is made of the levels of Au, other than s levels, it can change that carrier's mass severalfold, and the other values change with the mass.", "Masses are in electron masses, at the polar phonons' energy from each band edge, and α is the Fröhlich coupling. The model leaves out short-range forces, which can trap a carrier whatever its α.", "Here k is in the reciprocal vectors of the cell that is given.", "The remaining notes are on the crystal's structure and ground state.", "The gap in r²SCAN+rVV10 is typically 20 to 30% too narrow, by our tests.", "With spin–orbit coupling a gap in r²SCAN+rVV10 is usually too narrow, so it needn't be nearer the real one than the gap without."], "caution": "Some of these results are doubtful; see the notes after them.", "values": {"electron_frohlich_coupling": null, "electron_polaron_binding_meV": null, "electron_polaron_mass_m_e": null, "hole_frohlich_coupling": null, "hole_polaron_binding_meV": null, "hole_polaron_mass_m_e": null, "mean_longitudinal_polar_phonon_meV": null}, "structure": {"cell": {"a": 10.245, "c": 5.195}, "sites": [["Cs", "1a", 0, 0, 0], ["Cs", "3c", 0.3987, 0, 0.2852], ["Au", "6d", 0.1703, 0.7166, 0.7622], ["S", "2b", "1/3", "2/3", 0.9953], ["S", "3c", 0.7509, 0, 0.5215]], "relaxed_in": "r²SCAN+rVV10", "starting_structure": "a measured one from the Crystallography Open Database"}, "ground_state": {"method": "r²SCAN+rVV10", "program": "dft", "energy_above_hull_meV_per_atom": 0, "magnetic_order": "none"}, "notes_on_the_results": {"notes": ["A polar vibration is so soft that the coupling depends on small errors in the forces. The lowest polar one lies at 29 cm⁻¹, and its kinetic energy is 48% Cs, 41% Au and 11% S. Adding (2.5 meV)² to the square of each vibration's energy changes the coupling by more than our limit of 8%.", "ε∞ is 4.40 and ε₀ is 6.76, and 1/ε∞ − 1/ε₀, as a mean over directions, is 0.0797. The longitudinal polar modes that screen most lie between 4 and 38 meV. One mean stands for them only roughly. Of all this, only ε∞ counts as a value.", "Electrons, at a point near k = (0.32, 0.32, 0.07): the conductivity mass is 0.62, and α uses ⟨√m⟩² = 0.63. Summed over the polar modes, α is 2.35, and with a mean phonon of 11 meV the length √(ħ/2mω) is 23.6 Å. The polaron is bound by 26.4 meV, and its mass is 0.99. None of these numbers for the electrons counts as a value, since they rest on that soft vibration.", "Holes, at M: the conductivity mass is 2.5, and α uses ⟨√m⟩² = 2.9. Summed over the polar modes, α is 5.04, and with a mean phonon of 11 meV the length √(ħ/2mω) is 11.0 Å. The polaron is bound by 59.1 meV, and its mass is 16. With the band's anisotropy, the coupling is taken to add to the polaron's mass as α = 5.89 would in a round band. By direction and band, the masses run from about 1.6 to 10 or more, so one mass stands for them only roughly. The polaron's mass is unsure, since at so strong a coupling it rises steeply with any error in α, and the carrier may trap itself. None of these numbers for the holes counts as a value, since they rest on that soft vibration."]}, "run_times": {"this_property": ["r²SCAN+rVV10 finite-difference Γ-point phonons with their ground state (15 atoms, 54 k-points): 96 s on 16 vCPUs (AMD EPYC).", "r²SCAN DFPT permittivity and Born charges with their ground state (15 atoms, 54 k-points, further k-points of its own for the field's response): 42 s on 16 vCPUs (AMD EPYC).", "r²SCAN+rVV10 single point with band energies, 2 runs (15 atoms, 24 k-points): 26 s (bands at 98 k-points) and 36 s (bands at 197 k-points) on 16 vCPUs (Intel Xeon).", "r²SCAN+rVV10 single point with band energies (15 atoms, 24 k-points, bands at 1 k-point): 12 s on 4 vCPUs (Intel Xeon).", "Together these used 54 vCPU-minutes."]}}